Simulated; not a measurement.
{"formula": "MgSiAsP", "space_group": "I2_12_12_1", "property": "point defect", "of": {"defect": "Tm on Mg's site"}, "method": {"name": "r²SCAN supercell at one k-point, searched from several starting structures in PBEsol, corrected for its size, and set against HSE06's band edges, with the 4f electrons of Tm held in the core, as many as Tm³⁺ has", "program": "VASP 6.6.1, with our DFT code for the band edges and the permittivity, and pydefect 0.10.1 for the correction", "known_error": "This sort of defect wasn't checked systematically, but donors' levels deeper than 0.1 eV were 0.4 eV from measured ones on average, and anion vacancies' 0.6 eV; any level at which the 4f shell of Tm gains or loses an electron is missing, and so is any charge that needs one; formation energies were 0.5 eV off for Schottky and Frenkel pairs, nearly all in halides, and a like calculation of neutral oxygen vacancies was 0.8 eV off."}, "notes": ["Charges from +1 to −3 were calculated, in a supercell of 48 atoms whose images lie 10.6 Å apart. There, at one mean-value k-point, away from Γ, VASP relaxed 23 defect structures with PBEsol, and then, with r²SCAN, the best at each charge that the defect held. A relaxation stops, often at its first step in the second functional, once it is predicted to gain under 4 meV more in the first or 8 meV in the second, and that gain is counted. One that runs out of steps may have up to 50 meV left. The size correction (after Kumagai and Oba) uses a static permittivity of 10.3 to 10.7 by axis.", "The 4f electrons of Tm are held in the core, so any band edge, level or trapping that they would bring is left out.", "Only the nearest neighbours are listed, so longer bonds may be left out.", "The remaining notes are on the crystal's structure and ground state.", "The gap in r²SCAN is typically 20 to 30% too narrow, by our tests."], "caution": "Some of these results are doubtful; see the notes after them.", "structure": {"cell": {"a": 5.78, "b": 5.853, "c": 10.44}, "sites": [["Mg", "4c", 0, 0.25, 0.1172], ["Si", "4c", 0, 0.25, 0.621], ["As", "4a", 0.2838, 0, 0.25], ["P", "4b", 0.25, 0.5452, 0]], "relaxed_in": "r²SCAN", "starting_structure": "a calculated one, made by putting other elements into a structure from the Materials Project or the Crystallography Open Database and relaxing it with the learned potential PET-OMat"}, "values": {"host_band_gap_eV": 1.89, "stable_charges": [1, 0], "transition_levels": [{"charges": "+1/0", "above_valence_band_eV": 1.85, "below_conduction_band_eV": 0.04, "kind": "shallow donor"}], "formation_energy_with_fermi_level_at_valence_band_top_eV": {"+1": 0.65, "0": 2.5, "-1": 4.75}, "formation_energy_with_fermi_level_in_mid_gap_eV": 1.6, "growth_for_these_energies": {"favours_the_defect": "most", "chemical_potentials_from_elements_at_0_K_eV": {"Tm": -3.33, "Mg": -1.19}, "in_equilibrium_with": ["solid MgSiAs₂ from the Materials Project", "solid SiAs (structure by analogy)", "solid TmAs from the Materials Project"]}}, "ground_state": {"method": "r²SCAN", "program": "our DFT code", "energy_above_hull_meV_per_atom": 5, "magnetic_order": "none"}, "notes_on_the_results": {"notes": ["Aligned by the mean electrostatic potential, HSE06's valence-band top lies 0.27 eV below r²SCAN's, and its conduction-band bottom 0.06 eV above r²SCAN's, whose gap is 1.56 eV with the supercell's settings. Unless it is said below, a deep level stays put while those edges move, so its depth changes by that edge's shift.", "The level (+1/0) is shallow: no deeper state of its electron was found by a search that began in PBEsol, and a hydrogen-like model with a calculated band mass of 0.35 free-electron masses binds it by roughly 0.044 eV. No negative state was found to be stable in the gap (though the crossing (+1/−1) lies only 0.16 eV inside the conduction band).", "At a charge of +1, it has 2 P at 2.67 Å and 2 As at 2.76 Å, where Mg had 2 P at 2.56 Å and 2 As at 2.60 Å, and lies 0.3 Å off the site.", "At a charge of −1 it or the atoms near it can rearrange, but the best such structure that was found misses being stable by 0.36 eV where it comes nearest: it has 2 P at 2.63 to 2.75 Å, 1 Si at 2.84 Å and 3 As at 2.86 to 3.16 Å, where Mg had 2 P at 2.56 Å and 2 As at 2.60 Å, and lies 1.0 Å off the site, and one P atom has moved 0.7 Å away from the defect's site.", "These energies put the crystal 5 meV per atom above its competing phases of other formulas, which is within the functional's error, so it is taken as level with them, which narrows the chemical potentials' range or fixes them.", "With the Fermi level at the valence-band top, the formation energy is 7.41 eV at a charge of −2 and 10.36 eV at −3. By these runs those charges are never stable, and in a larger cell the defect may not keep them."]}, "run_times": {"this_property": ["Our DFT code, r²SCAN single point (8 atoms, 72 k-points): 10 s on 4 vCPUs (AMD EPYC).", "Our DFT code, HSE06 single point with band energies (8 atoms, 4×4×4 k-mesh, bands at 3 k-points): 42 s on 16 vCPUs (AMD EPYC).", "Our DFT code, r²SCAN single point with band energies (8 atoms, 5×5×5 k-mesh, bands at 4 k-points): 11 s on 4 vCPUs (AMD EPYC).", "Our DFT code, r²SCAN DFPT Γ-point phonons, permittivity and Born charges with their ground state (8 atoms, 96 k-points, further k-points of its own for the field's response): 31 s on 16 vCPUs (AMD EPYC).", "pydefect, finite-size charge corrections, 24 runs: 2 to 3 s each on 4 vCPUs (AMD EPYC), summing to 51 s.", "Its runs, timed or not, include those on the perfect crystal, and any on an element, but not those behind its hull of competing phases."]}}